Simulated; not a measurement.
{"formula": "PtSnO4", "space_group": "C2/m", "property": "spin–orbit splittings at the band edges", "method": {"name": "r²SCAN with spin–orbit coupling", "program": "dft", "known_error": "In our tests on 11 semiconductors with no atom heavier than tellurium, r²SCAN's split-off energies were typically 5% under the measured ones (in Carrier and Wei, arXiv:cond-mat/0403409), while its gaps are usually too narrow, and its spin splittings have had only one test against measurement (Sakano et al., arXiv:1205.3005)."}, "notes": ["The bands, and so the gap, were made self-consistent with spin–orbit coupling, with no atom moved.", "The crystal has an inversion, which with time reversal keeps every level twofold, so no band's spins are split.", "Coordinates of k are in the reciprocal axes of the conventional cell.", "The remaining notes are on the crystal's structure and ground state.", "In our tests on compounds of Rh, Ir, Pd, Pt or Au with oxygen or a halogen, the gap in r²SCAN+rVV10 was typically 30 to 50% narrower than HSE06's, which may itself be too wide."], "structure": {"cell": {"a": 8.518, "b": 3.174, "c": 5.467, "beta": 102.75}, "sites": [["Pt", "2a", 0, 0, 0], ["Sn", "2d", 0, 0.5, 0.5], ["O", "4i", 0.1171, 0, 0.3643], ["O", "4i", 0.3873, 0, 0.1172]], "relaxed_in": "r²SCAN+rVV10", "starting_structure": "a calculated one from the Alexandria database"}, "values": {"r²SCAN_gap_without_the_coupling_eV": 2.39, "r²SCAN_gap_with_the_coupling_eV": 2.32, "valence_top_at": "near k = (0, 0.12, 0.5)", "conduction_bottom_at": "near k = (0.85, 0.38, −0.19)", "valence_spin_splitting_meV": 0, "valence_spin_splitting_coefficient_α_eV_Å": 0, "conduction_spin_splitting_meV": 0, "conduction_spin_splitting_coefficient_α_eV_Å": 0}, "ground_state": {"method": "r²SCAN+rVV10", "program": "dft", "energy_above_hull_meV_per_atom": 132, "magnetic_order": "none"}, "notes_on_the_results": {"notes": ["Without the coupling, neither edge is a threefold level that lies clear of the other bands, so no split-off energy is given.", "The remaining notes are on the crystal's structure and ground state.", "Another structure of this formula, one from OQMD in space group Cmmm, lies 102 meV per atom below the crystal."]}, "run_times": {"this_property": ["r²SCAN single point, 2 runs (6 atoms): 3 s (120 k-points) and 6 s (576 k-points) on 4 vCPUs (AMD EPYC).", "r²SCAN single point with band energies, 3 runs (6 atoms, 120 k-points): from 3 s (bands at 29 k-points) to 15 s (bands at 235 k-points) on 4 vCPUs, summing to 24 s.", "r²SCAN+SOC single point with band energies (6 atoms, 120 k-points, with a search for the band edges over many further k-points): 6 s on 16 vCPUs (Intel Xeon).", "Together these used 3.8 vCPU-minutes."]}}